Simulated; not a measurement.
{"formula": "CrRh6Ir", "space_group": "P4/mmm", "property": "Mössbauer parameters", "of": {"nucleus": "193Ir"}, "method": {"name": "r²SCAN", "program": "dft", "known_error": "These runs use the DFT code's usual PAW data, as the ground state did."}, "notes": ["The hyperfine field rests on the calculated magnetic order, leaves out its orbital and dipolar parts, which can be as large, and isn't given as a value. It has hardly been tested at this nucleus, and may be several times off.", "Spin–orbit coupling is left out, which can move the gradients at and beside Ir. In our tests it moved some heavy elements' by next to nothing, and Bi's in Bi₂Se₃ by over half.", "The gradients are those of the magnetic state, whose order, uneven filling of the orbitals or slight distortion can give a site a gradient or an asymmetry that the structure's symmetry forbids.", "The remaining notes are on the crystal's structure and ground state.", "r²SCAN puts the magnetic metals Cr, Fe and Co too low in energy beside many of their compounds, so one that has been made can seem unstable, most of all where that element is among its competing phases.", "r²SCAN can give a metal moments that are too large, or that the real one lacks, and can choose the wrong order."], "structure": {"cell": {"a": 5.369, "c": 3.808}, "sites": [["Cr", "1a", 0, 0, 0], ["Rh", "2f", 0, 0.5, 0], ["Rh", "4k", 0.2501, 0.2501, 0.5], ["Ir", "1c", 0.5, 0.5, 0]], "relaxed_in": "r²SCAN", "starting_structure": "a calculated one from the Alexandria database"}, "values": {"sites": {"Ir": {"isomer_shift_mm_per_s": 0.78, "quadrupole_splitting_mm_per_s": 0.67, "Vzz_1e21_V_per_m2": 4.33, "asymmetry": 0.1, "Vzz_axis": "along c", "contact_hyperfine_field_T": null}}}, "ground_state": {"method": "r²SCAN", "program": "dft", "energy_above_hull_meV_per_atom": 24, "magnetic_order": "antiferromagnetic"}, "notes_on_the_results": {"notes": ["The parameters are for atoms at rest. Velocities are for the γ ray of 73 keV. The splitting has the sign of eQVzz, for the ground level's tabulated quadrupole moment Q of +751 mb (Stone, IAEA, INDC(NDS)-0833, 2021).", "At Ir the calculation gives a contact hyperfine field of zero.", "By Löwdin's projections in the DFT code, Ir's d orbitals hold 7.82 electrons, and dxy + dx²−y² − (dxz + dyz)/2 − dz² is +0.02, with z along the axis of Vzz. These counts move charge from anions to cations, so they compare only between sites with like neighbours, and to about 0.03 electron. A positive imbalance makes Vzz more positive, but uneven p orbitals, which aren't counted, often outweigh it.", "The isomer shift is against Ir metal, from the density at the nucleus by a straight line that is fitted to the measured shifts of 7 sites. So few sites make the known error itself unsure, and five of them are complex ions, which we calculated in salts of our own choice."]}, "run_times": {"this_property": ["r²SCAN single point with electric field gradients (16 atoms, 840 k-points, spin-polarised): 2.3 min on 16 vCPUs (Intel Xeon).", "r²SCAN single point with electric field gradients on a coarser k-mesh as a check (16 atoms, 420 k-points, spin-polarised): 60 s on 16 vCPUs (Intel Xeon).", "r²SCAN single point (16 atoms, 420 k-points, spin-polarised): 43 s on 16 vCPUs (AMD EPYC).", "Together these used 65 vCPU-minutes."]}}